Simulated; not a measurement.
{"material": "amorphous Y₀.₈Ti₀.₂O₁.₁₆N₀.₂₉ on GaN", "family": "amorphous insulators on GaN and silicon carbide", "design": {"channel": "GaN", "host": "Y", "guest": "Ti", "share": 0.2, "nitrogen": 0.2}, "what": "one cell of amorphous Y₀.₈Ti₀.₂O₁.₁₆N₀.₂₉", "formula": "Ti8Y32N12O46", "method": "Quenched from the melt with the learned potential PET-MAD, which also gave the vibrations, and relaxed with its cell in r²SCAN (our DFT code). The gap with vibrations is from one snapshot, so its difference from the gap at rest is noisy. A gap is at Γ. It passes over one filled level for every 20 anions, and up to as many empty ones that are spread over fewer than ten atoms. The optical permittivity is from r²SCAN in VASP.", "check_against_measurements": {"summary": "Barriers for holes were compared with 18 photoemission values from three groups, mostly of simple oxides on GaN. A change of insulator within one group's values was 0.63 eV off, against 1.03 eV for predicting no change, but among the metal oxides alone it was hardly better than predicting no change. Barriers for electrons failed the same check (1.6 eV off, no better than no change), and oxynitrides, the interface's own dipole and the other properties are unchecked.", "properties": {"barrier for holes": {"bar": "missed, with an error in a change of 0.63 eV, where 0.5 was allowed and predicting no change gives 1.03", "least_change_taken_as_resolved": "0.65 eV"}}, "failed": {"barrier for electrons": "an error in a change of 1.63 eV, against a bar of 0.50 and 1.60 for predicting no change"}}, "known_limit": "Against 12 measured cases on GaN and SiC, ten of this method's conduction edges were within about 0.8 eV, as often high as low. MgO's was about 3 eV too low, and that of an oxide of Al and Ti 1.5 eV too high. So a change in the barrier for electrons between insulators was no better than predicting none.", "caveats": ["By our own rule, a cell is partly crystallised if its cations' strongest Bragg peak is over half a perfect crystal's. Glassy ones have 0.15 to 0.4 of it, and some lie between.", "The hybrid's gaps of these glasses can miss those of real films by about 2 eV either way. Silica's is 9.9 eV against a measured 8.9 (Afanas'ev and Stesmans, 2000), and MgO's barriers on GaN are 2.3 eV for holes and 0.1 for electrons, against a measured 1.2 and 2.8 (Supardan and colleagues, 2019)."], "quench_ps": 14.4, "partly_crystallised": false, "density_g_cm3": 4.804, "optical_permittivity_zz": 4.504, "gap_ev": {"r2scan": 3.098, "hse06": 4.061, "dielectric_dependent_pbe0": 4.578, "dielectric_dependent_pbe0_with_vibrations": 4.163}, "cations": {"Ti": {"anions_around": 4.625, "median_bond_angstrom": 1.882}, "Y": {"anions_around": 6.125, "median_bond_angstrom": 2.303}}, "largest_force_left_ev_angstrom": 0.046, "structure_from_learned_potential": {"lattice_angstrom": [[11.273, 0.0, 0.0], [0.0, 11.273, 0.0], [0.0, 0.0, 11.273]], "sites_fractional": [["O", 0.7889, 0.8927, 0.3224], ["Y", 0.2998, 0.6466, 0.6378], ["Ti", 0.3751, 0.1942, 0.0038], ["N", 0.5638, 0.9771, 0.1489], ["Y", 0.09, 0.1633, 0.3995], ["Y", 0.9943, 0.414, 0.9182], ["O", 0.1025, 0.6336, 0.6208], ["O", 0.4574, 0.463, 0.3088], ["Y", 0.8932, 0.2522, 0.1582], ["O", 0.6021, 0.6934, 0.1438], ["O", 0.4201, 0.2209, 0.1565], ["O", 0.6634, 0.3264, 0.7562], ["O", 0.3233, 0.5193, 0.4928], ["N", 0.032, 0.3972, 0.1191], ["Y", 0.0502, 0.5323, 0.2706], ["Y", 0.6438, 0.5152, 0.7108], ["O", 0.6332, 0.8846, 0.8365], ["O", 0.4238, 0.7187, 0.3186], ["O", 0.8294, 0.8634, 0.5782], ["Ti", 0.6823, 0.0658, 0.0683], ["Y", 0.3664, 0.449, 0.8934], ["Y", 0.8175, 0.9087, 0.8729], ["N", 0.686, 0.0902, 0.6343], ["O", 0.908, 0.2132, 0.3466], ["O", 0.694, 0.2156, 0.1243], ["Y", 0.4366, 0.5873, 0.1672], ["O", 0.2177, 0.7203, 0.8155], ["O", 0.9294, 0.0418, 0.7846], ["O", 0.9625, 0.7906, 0.7843], ["Y", 0.4112, 0.0832, 0.3042], ["N", 0.1868, 0.0403, 0.7264], ["Y", 0.8891, 0.8411, 0.1666], ["O", 0.492, 0.9588, 0.4275], ["Y", 0.5876, 0.7209, 0.938], ["N", 0.7973, 0.4961, 0.9515], ["O", 0.4707, 0.2788, 0.909], ["O", 0.036, 0.6223, 0.9447], ["Y", 0.3392, 0.9881, 0.5656], ["Ti", 0.1507, 0.0004, 0.1425], ["O", 0.4374, 0.9017, 0.7085], ["Y", 0.821, 0.2056, 0.7383], ["Y", 0.2863, 0.9055, 0.8355], ["Ti", 0.1675, 0.3092, 0.1338], ["O", 0.8952, 0.6624, 0.2471], ["Y", 0.5145, 0.5806, 0.4525], ["Y", 0.5459, 0.0602, 0.7796], ["O", 0.0679, 0.895, 0.2298], ["Y", 0.0705, 0.1283, 0.8857], ["O", 0.3975, 0.0375, 0.9412], ["O", 0.2675, 0.4536, 0.7344], ["Y", 0.8086, 0.3666, 0.4307], ["Y", 0.6614, 0.3385, 0.9547], ["O", 0.4189, 0.1602, 0.6573], ["N", 0.2325, 0.2687, 0.9734], ["O", 0.9526, 0.511, 0.4416], ["N", 0.3057, 0.9529, 0.1833], ["Y", 0.1987, 0.6969, 0.0296], ["Y", 0.0221, 0.9384, 0.6476], ["O", 0.9819, 0.0483, 0.5047], ["Y", 0.5751, 0.3225, 0.252], ["N", 0.0993, 0.1595, 0.1741], ["O", 0.7299, 0.6791, 0.7691], ["Y", 0.59, 0.8304, 0.3051], ["O", 0.8322, 0.0011, 0.0615], ["Ti", 0.0618, 0.6662, 0.7739], ["O", 0.6696, 0.211, 0.3966], ["Y", 0.6303, 0.8129, 0.6326], ["Ti", 0.8497, 0.6361, 0.8863], ["Y", 0.0404, 0.4362, 0.6068], ["Ti", 0.3034, 0.3764, 0.4155], ["Y", 0.8465, 0.7256, 0.4421], ["Y", 0.5702, 0.2434, 0.5597], ["O", 0.6325, 0.4342, 0.5235], ["O", 0.6749, 0.1159, 0.9144], ["N", 0.6613, 0.7129, 0.454], ["O", 0.5785, 0.4486, 0.0992], ["Y", 0.2456, 0.2523, 0.6925], ["O", 0.5018, 0.647, 0.6391], ["N", 0.3951, 0.782, 0.9991], ["Y", 0.2508, 0.8151, 0.3359], ["N", 0.1845, 0.3071, 0.512], ["N", 0.8052, 0.747, 0.0006], ["O", 0.8854, 0.317, 0.5979], ["O", 0.2525, 0.8133, 0.5308], ["Ti", 0.4233, 0.9258, 0.0701], ["O", 0.0654, 0.2913, 0.771], ["O", 0.2092, 0.3878, 0.2787], ["O", 0.1786, 0.6697, 0.225], ["O", 0.7782, 0.4058, 0.2426], ["Y", 0.7938, 0.0503, 0.4585], ["O", 0.4222, 0.2551, 0.412], ["O", 0.9529, 0.5344, 0.7608], ["Y", 0.7513, 0.5667, 0.1367], ["O", 0.1367, 0.9564, 0.9845], ["O", 0.5338, 0.5407, 0.8693], ["O", 0.2452, 0.0391, 0.3989], ["O", 0.8957, 0.2473, 0.9452], ["O", 0.2924, 0.5352, 0.0427]]}, "structure_after_r2scan": {"lattice_angstrom": [[11.103, 0.283, 0.147], [0.283, 11.041, -0.136], [0.147, -0.136, 11.661]], "sites_fractional": [["O", 0.7803, 0.8868, 0.3149], ["Y", 0.2935, 0.6463, 0.6396], ["Ti", 0.3679, 0.1981, 0.9966], ["N", 0.5547, 0.9859, 0.1553], ["Y", 0.0895, 0.1742, 0.4101], ["Y", 0.0119, 0.4055, 0.928], ["O", 0.0959, 0.6416, 0.6346], ["O", 0.455, 0.471, 0.3101], ["Y", 0.896, 0.2475, 0.1588], ["O", 0.5967, 0.7009, 0.1582], ["O", 0.3853, 0.2315, 0.1493], ["O", 0.6798, 0.2979, 0.7669], ["O", 0.3158, 0.5276, 0.4915], ["N", 0.0344, 0.3952, 0.1277], ["Y", 0.0575, 0.5346, 0.2668], ["Y", 0.6656, 0.4795, 0.6973], ["O", 0.6379, 0.8757, 0.824], ["O", 0.4195, 0.7291, 0.3365], ["O", 0.9098, 0.868, 0.518], ["Ti", 0.6782, 0.0673, 0.0764], ["Y", 0.3733, 0.4581, 0.8896], ["Y", 0.8141, 0.9197, 0.8819], ["N", 0.6962, 0.0828, 0.615], ["O", 0.9111, 0.2129, 0.3484], ["O", 0.6923, 0.2253, 0.1143], ["Y", 0.4279, 0.5977, 0.1763], ["O", 0.2246, 0.7226, 0.8192], ["O", 0.93, 0.0399, 0.7848], ["O", 0.9593, 0.8003, 0.784], ["Y", 0.3897, 0.0853, 0.2936], ["N", 0.1973, 0.0405, 0.7281], ["Y", 0.8797, 0.8342, 0.1597], ["O", 0.4869, 0.9879, 0.4231], ["Y", 0.5938, 0.7072, 0.9318], ["N", 0.8061, 0.4892, 0.9607], ["O", 0.4711, 0.2772, 0.9083], ["O", 0.0385, 0.6378, 0.9549], ["Y", 0.3396, 0.9923, 0.5664], ["Ti", 0.1436, 0.9916, 0.1399], ["O", 0.4477, 0.9044, 0.698], ["Y", 0.8511, 0.2031, 0.6995], ["Y", 0.302, 0.9048, 0.8327], ["Ti", 0.1737, 0.3003, 0.1404], ["O", 0.8938, 0.6552, 0.2379], ["Y", 0.5126, 0.5813, 0.455], ["Y", 0.5628, 0.0728, 0.7676], ["O", 0.0573, 0.8872, 0.2208], ["Y", 0.0701, 0.1185, 0.884], ["O", 0.3951, 0.0349, 0.947], ["O", 0.264, 0.456, 0.7408], ["Y", 0.8014, 0.3682, 0.4256], ["Y", 0.6627, 0.3421, 0.9509], ["O", 0.4205, 0.1643, 0.6534], ["N", 0.218, 0.2706, 0.9684], ["O", 0.9546, 0.5183, 0.4351], ["N", 0.2989, 0.9368, 0.1824], ["Y", 0.1997, 0.712, 0.0343], ["Y", 0.035, 0.9355, 0.6408], ["O", 0.971, 0.1042, 0.5488], ["Y", 0.5702, 0.3233, 0.245], ["N", 0.1063, 0.1555, 0.1839], ["O", 0.7317, 0.6529, 0.7684], ["Y", 0.585, 0.8379, 0.3158], ["O", 0.8352, 0.0056, 0.0726], ["Ti", 0.0655, 0.6742, 0.7895], ["O", 0.6755, 0.2046, 0.3765], ["Y", 0.6161, 0.7872, 0.649], ["Ti", 0.8495, 0.626, 0.8888], ["Y", 0.0297, 0.456, 0.6085], ["Ti", 0.2954, 0.3808, 0.4195], ["Y", 0.8519, 0.7162, 0.425], ["Y", 0.5619, 0.2173, 0.5273], ["O", 0.6157, 0.4145, 0.5195], ["O", 0.6707, 0.0886, 0.9243], ["N", 0.6608, 0.7151, 0.4648], ["O", 0.572, 0.456, 0.0985], ["Y", 0.239, 0.257, 0.6977], ["O", 0.4978, 0.6346, 0.6436], ["N", 0.4041, 0.7804, 0.9911], ["Y", 0.2391, 0.8174, 0.3464], ["N", 0.1817, 0.3141, 0.5198], ["N", 0.7927, 0.7483, 0.9951], ["O", 0.8493, 0.3812, 0.6099], ["O", 0.2398, 0.8212, 0.542], ["Ti", 0.4237, 0.9235, 0.0702], ["O", 0.0469, 0.2854, 0.7621], ["O", 0.2032, 0.3799, 0.2887], ["O", 0.1943, 0.6671, 0.2262], ["O", 0.7639, 0.4089, 0.2498], ["Y", 0.8109, 0.04, 0.4499], ["O", 0.4143, 0.2542, 0.3976], ["O", 0.97, 0.5347, 0.7811], ["Y", 0.7459, 0.5644, 0.1385], ["O", 0.1394, 0.9479, 0.9847], ["O", 0.5529, 0.5183, 0.8627], ["O", 0.2322, 0.0302, 0.4037], ["O", 0.9208, 0.2388, 0.9666], ["O", 0.2989, 0.5433, 0.04]]}, "run_times": ["r²SCAN and HSE06 on the channel's crystal in our DFT code (4 atoms): 11 s on 16 vCPUs (Intel Xeon).", "melt, quench and vibrations of the glass with PET-MAD, 6 runs (98 atoms): 692 to 1,966 s each on 4 vCPUs (AMD EPYC, Intel Xeon).", "r²SCAN relaxation of the glass in our DFT code, 6 runs (98 atoms): 188 to 644 s each on 16 vCPUs (Intel Xeon).", "levels of the glass in our DFT code, once with HSE06 and twice with dielectric-dependent PBE0, 6 runs (98 atoms): 347 to 699 s each on 16 vCPUs (Intel Xeon).", "melt and quench of the insulator on the channel with PET-MAD, 10 runs (284 atoms): 998 to 2,232 s each on 16 vCPUs (AMD EPYC).", "r²SCAN relaxation of the stack in our DFT code, 10 runs (374 atoms): 447 to 1,255 s each on 16 vCPUs (Intel Xeon)."]}